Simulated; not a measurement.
{"series": "Responses to fields and strains: Al0.75Sc0.25N with 8 Y on cation sites, in a cell of 48 formula units, as a film", "what_changes": "the strain", "about": "These values are gathered from the members' own records, and the series may have further members that aren't given here. A pair of members is compared in the methods that have both. The methods disagree on it if two put it in opposite orders, each by more than any stated margin, and it's otherwise too close to tell if one is within that margin. Signs are counted likewise. A percentage is null where the mean size is within the margin. Agreement between methods doesn't show that they're right.", "quantities": [{"quantity": "the wurtzite phase's static permittivity along c", "methods_and_checks": ["DFT, for one domain at 0 K, from structures that the learned potential PET-MAD proposed. Each functional has its own relaxations. Against measurements, the static permittivity of stress-free cells in r²SCAN+rVV10 had errors of −35 to +15% (9 values) in AlN and its alloys."], "members": [{"member": "-3%", "r²SCAN+rVV10": 12.67, "r²SCAN": 12.69, "PBEsol": 13.45, "LDA": 13.26}, {"member": "-2%", "r²SCAN+rVV10": 13.13, "r²SCAN": 13.16, "PBEsol": 13.98, "LDA": 13.77}, {"member": "-1%", "r²SCAN+rVV10": 13.7, "r²SCAN": 13.73, "PBEsol": 14.64, "LDA": 14.42}, {"member": "0%", "r²SCAN+rVV10": 14.36, "r²SCAN": 14.39, "PBEsol": 15.45, "LDA": 15.21}, {"member": "1%", "r²SCAN+rVV10": 15.13, "r²SCAN": 15.14, "PBEsol": 16.43, "LDA": 16.2}, {"member": "2%", "r²SCAN+rVV10": 16.03, "r²SCAN": 16.0, "PBEsol": 17.71, "LDA": 17.51}, {"member": "3%", "r²SCAN+rVV10": 17.16, "r²SCAN": 17.04, "PBEsol": 19.65, "LDA": 19.71}], "agreement": {"margin": 0.05, "all methods": {"on_each_member's_sign": {"agree": 7, "disagree": 0}, "on_each_pair's_order": {"agree": 21, "disagree": 0}}, "r²SCAN against r²SCAN+rVV10": {"on_each_member's_sign": {"agree": 7, "disagree": 0}, "on_each_pair's_order": {"agree": 21, "disagree": 0}, "mean_difference": -0.00429, "mean_absolute_difference_as_percent_of_the_mean_size": 0.3, "mean_absolute_difference_in_changes_between_members_as_percent_of_their_mean_size": 2.9}, "PBEsol against r²SCAN+rVV10": {"on_each_member's_sign": {"agree": 7, "disagree": 0}, "on_each_pair's_order": {"agree": 21, "disagree": 0}, "mean_difference": 1.3, "mean_absolute_difference_as_percent_of_the_mean_size": 8.9, "mean_absolute_difference_in_changes_between_members_as_percent_of_their_mean_size": 34.5}, "LDA against r²SCAN+rVV10": {"on_each_member's_sign": {"agree": 7, "disagree": 0}, "on_each_pair's_order": {"agree": 21, "disagree": 0}, "mean_difference": 1.13, "mean_absolute_difference_as_percent_of_the_mean_size": 7.7, "mean_absolute_difference_in_changes_between_members_as_percent_of_their_mean_size": 38.2}}}, {"quantity": "the wurtzite phase's e33, in C/m²", "methods_and_checks": ["DFT, for one domain at 0 K, from structures that the learned potential PET-MAD proposed. Each functional has its own relaxations. Against measurements, the constants e of stress-free cells in r²SCAN+rVV10 had errors of −13 to +24% (14 values) in AlN and its alloys."], "members": [{"member": "-3%", "r²SCAN+rVV10": 1.73, "r²SCAN": 1.64, "PBEsol": 1.82, "LDA": 1.95}, {"member": "-2%", "r²SCAN+rVV10": 2.0, "r²SCAN": 1.91, "PBEsol": 2.12, "LDA": 2.25}, {"member": "-1%", "r²SCAN+rVV10": 2.27, "r²SCAN": 2.18, "PBEsol": 2.42, "LDA": 2.56}, {"member": "0%", "r²SCAN+rVV10": 2.54, "r²SCAN": 2.45, "PBEsol": 2.73, "LDA": 2.87}, {"member": "1%", "r²SCAN+rVV10": 2.8, "r²SCAN": 2.72, "PBEsol": 3.06, "LDA": 3.19}, {"member": "2%", "r²SCAN+rVV10": 3.08, "r²SCAN": 2.99, "PBEsol": 3.42, "LDA": 3.57}, {"member": "3%", "r²SCAN+rVV10": 3.41, "r²SCAN": 3.28, "PBEsol": 3.9, "LDA": 4.12}], "agreement": {"margin": 0.015, "all methods": {"on_each_member's_sign": {"agree": 7, "disagree": 0}, "on_each_pair's_order": {"agree": 21, "disagree": 0}}, "r²SCAN against r²SCAN+rVV10": {"on_each_member's_sign": {"agree": 7, "disagree": 0}, "on_each_pair's_order": {"agree": 21, "disagree": 0}, "mean_difference": -0.0943, "mean_absolute_difference_as_percent_of_the_mean_size": 3.7, "mean_absolute_difference_in_changes_between_members_as_percent_of_their_mean_size": 1.9}, "PBEsol against r²SCAN+rVV10": {"on_each_member's_sign": {"agree": 7, "disagree": 0}, "on_each_pair's_order": {"agree": 21, "disagree": 0}, "mean_difference": 0.234, "mean_absolute_difference_as_percent_of_the_mean_size": 9.2, "mean_absolute_difference_in_changes_between_members_as_percent_of_their_mean_size": 22.6}, "LDA against r²SCAN+rVV10": {"on_each_member's_sign": {"agree": 7, "disagree": 0}, "on_each_pair's_order": {"agree": 21, "disagree": 0}, "mean_difference": 0.383, "mean_absolute_difference_as_percent_of_the_mean_size": 15.0, "mean_absolute_difference_in_changes_between_members_as_percent_of_their_mean_size": 26.5}}}, {"quantity": "the wurtzite phase's d33 with its plane clamped, in pm/V", "methods_and_checks": ["DFT, for one domain at 0 K, from structures that the learned potential PET-MAD proposed. Each functional has its own relaxations. Against measurements, the constants d of stress-free cells in r²SCAN+rVV10 had errors of −22 to +28% (9 values) in AlN and its alloys."], "members": [{"member": "-3%", "r²SCAN+rVV10": 7.04, "r²SCAN": 6.63, "PBEsol": 8.07, "LDA": 8.4}, {"member": "-2%", "r²SCAN+rVV10": 8.83, "r²SCAN": 8.38, "PBEsol": 10.29, "LDA": 10.63}, {"member": "-1%", "r²SCAN+rVV10": 10.84, "r²SCAN": 10.37, "PBEsol": 12.89, "LDA": 13.19}, {"member": "0%", "r²SCAN+rVV10": 13.05, "r²SCAN": 12.55, "PBEsol": 15.88, "LDA": 16.09}, {"member": "1%", "r²SCAN+rVV10": 15.52, "r²SCAN": 14.96, "PBEsol": 19.36, "LDA": 19.5}, {"member": "2%", "r²SCAN+rVV10": 18.36, "r²SCAN": 17.67, "PBEsol": 23.79, "LDA": 24.02}, {"member": "3%", "r²SCAN+rVV10": 22.26, "r²SCAN": 21.13, "PBEsol": 31.21, "LDA": 32.46}], "agreement": {"margin": 0.05, "all methods": {"on_each_member's_sign": {"agree": 7, "disagree": 0}, "on_each_pair's_order": {"agree": 21, "disagree": 0}}, "r²SCAN against r²SCAN+rVV10": {"on_each_member's_sign": {"agree": 7, "disagree": 0}, "on_each_pair's_order": {"agree": 21, "disagree": 0}, "mean_difference": -0.601, "mean_absolute_difference_as_percent_of_the_mean_size": 4.4, "mean_absolute_difference_in_changes_between_members_as_percent_of_their_mean_size": 3.9}, "PBEsol against r²SCAN+rVV10": {"on_each_member's_sign": {"agree": 7, "disagree": 0}, "on_each_pair's_order": {"agree": 21, "disagree": 0}, "mean_difference": 3.66, "mean_absolute_difference_as_percent_of_the_mean_size": 26.7, "mean_absolute_difference_in_changes_between_members_as_percent_of_their_mean_size": 48.3}, "LDA against r²SCAN+rVV10": {"on_each_member's_sign": {"agree": 7, "disagree": 0}, "on_each_pair's_order": {"agree": 21, "disagree": 0}, "mean_difference": 4.06, "mean_absolute_difference_as_percent_of_the_mean_size": 29.6, "mean_absolute_difference_in_changes_between_members_as_percent_of_their_mean_size": 51.7}}}, {"quantity": "the wurtzite phase's thickness coupling kt², in %", "methods_and_checks": ["DFT, for one domain at 0 K, from structures that the learned potential PET-MAD proposed. Each functional has its own relaxations. Against measurements, the coupling of stress-free cells in r²SCAN+rVV10 had errors of −4 to +94% (7 values) in AlN and its alloys."], "members": [{"member": "-3%", "r²SCAN+rVV10": 9.8, "r²SCAN": 8.8, "PBEsol": 11.0, "LDA": 12.3}, {"member": "-2%", "r²SCAN+rVV10": 13.2, "r²SCAN": 12.1, "PBEsol": 15.0, "LDA": 16.4}, {"member": "-1%", "r²SCAN+rVV10": 16.9, "r²SCAN": 15.7, "PBEsol": 19.4, "LDA": 20.9}, {"member": "0%", "r²SCAN+rVV10": 20.7, "r²SCAN": 19.5, "PBEsol": 24.1, "LDA": 25.5}, {"member": "1%", "r²SCAN+rVV10": 24.5, "r²SCAN": 23.3, "PBEsol": 28.9, "LDA": 30.3}, {"member": "2%", "r²SCAN+rVV10": 28.5, "r²SCAN": 27.1, "PBEsol": 34.1, "LDA": 35.6}, {"member": "3%", "r²SCAN+rVV10": 33.3, "r²SCAN": 31.5, "PBEsol": 41.2, "LDA": 43.4}], "agreement": {"margin": 0.15, "all methods": {"on_each_member's_sign": {"agree": 7, "disagree": 0}, "on_each_pair's_order": {"agree": 21, "disagree": 0}}, "r²SCAN against r²SCAN+rVV10": {"on_each_member's_sign": {"agree": 7, "disagree": 0}, "on_each_pair's_order": {"agree": 21, "disagree": 0}, "mean_difference": -1.27, "mean_absolute_difference_as_percent_of_the_mean_size": 6.1, "mean_absolute_difference_in_changes_between_members_as_percent_of_their_mean_size": 2.8}, "PBEsol against r²SCAN+rVV10": {"on_each_member's_sign": {"agree": 7, "disagree": 0}, "on_each_pair's_order": {"agree": 21, "disagree": 0}, "mean_difference": 3.83, "mean_absolute_difference_as_percent_of_the_mean_size": 18.2, "mean_absolute_difference_in_changes_between_members_as_percent_of_their_mean_size": 27.2}, "LDA against r²SCAN+rVV10": {"on_each_member's_sign": {"agree": 7, "disagree": 0}, "on_each_pair's_order": {"agree": 21, "disagree": 0}, "mean_difference": 5.36, "mean_absolute_difference_as_percent_of_the_mean_size": 25.5, "mean_absolute_difference_in_changes_between_members_as_percent_of_their_mean_size": 29.8}}}, {"quantity": "the wurtzite phase's C33, in GPa", "methods_and_checks": ["DFT, for one domain at 0 K, from structures that the learned potential PET-MAD proposed. Each functional has its own relaxations. Against measurements, the stiffness of stress-free cells in r²SCAN+rVV10 had errors of −16 to +14% (19 values) in AlN and its alloys."], "members": [{"member": "-3%", "r²SCAN+rVV10": 246.0, "r²SCAN": 248.0, "PBEsol": 226.0, "LDA": 232.0}, {"member": "-2%", "r²SCAN+rVV10": 227.0, "r²SCAN": 228.0, "PBEsol": 206.0, "LDA": 212.0}, {"member": "-1%", "r²SCAN+rVV10": 209.0, "r²SCAN": 211.0, "PBEsol": 188.0, "LDA": 194.0}, {"member": "0%", "r²SCAN+rVV10": 194.0, "r²SCAN": 195.0, "PBEsol": 172.0, "LDA": 178.0}, {"member": "1%", "r²SCAN+rVV10": 181.0, "r²SCAN": 182.0, "PBEsol": 158.0, "LDA": 164.0}, {"member": "2%", "r²SCAN+rVV10": 168.0, "r²SCAN": 169.0, "PBEsol": 144.0, "LDA": 149.0}, {"member": "3%", "r²SCAN+rVV10": 153.0, "r²SCAN": 155.0, "PBEsol": 125.0, "LDA": 127.0}], "agreement": {"margin": 1.5, "all methods": {"on_each_member's_sign": {"agree": 7, "disagree": 0}, "on_each_pair's_order": {"agree": 21, "disagree": 0}}, "r²SCAN against r²SCAN+rVV10": {"on_each_member's_sign": {"agree": 7, "disagree": 0}, "on_each_pair's_order": {"agree": 21, "disagree": 0}, "mean_difference": 1.43, "mean_absolute_difference_as_percent_of_the_mean_size": 0.7, "mean_absolute_difference_in_changes_between_members_as_percent_of_their_mean_size": 1.4}, "PBEsol against r²SCAN+rVV10": {"on_each_member's_sign": {"agree": 7, "disagree": 0}, "on_each_pair's_order": {"agree": 21, "disagree": 0}, "mean_difference": -22.7, "mean_absolute_difference_as_percent_of_the_mean_size": 11.5, "mean_absolute_difference_in_changes_between_members_as_percent_of_their_mean_size": 7.5}, "LDA against r²SCAN+rVV10": {"on_each_member's_sign": {"agree": 7, "disagree": 0}, "on_each_pair's_order": {"agree": 21, "disagree": 0}, "mean_difference": -17.4, "mean_absolute_difference_as_percent_of_the_mean_size": 8.9, "mean_absolute_difference_in_changes_between_members_as_percent_of_their_mean_size": 10.8}}}]}